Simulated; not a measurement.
{"formula": "K4ZnAs2", "space_group": "R-3m", "property": "electronic permittivity and Born charges", "method": {"name": "HSE06 perturbation theory, with the ions held, on the structure from r²SCAN+rVV10", "program": "dft", "known_error": "In our tests of HSE06 on 19 crystals without moments, the electronic permittivity was typically 2% from the measured one, and at worst 35% too low."}, "notes": ["The indices and the reflectance, at normal incidence, hold well below the gap and above the vibrations, and the polarisability is by Clausius and Mossotti's relation. A single permittivity is a mean over directions, and the single index and the reflectance follow from the mean electronic permittivity. The principal indices are listed lowest first, and the birefringence is their spread.", "Tensors have x along a and y in the plane of a and b, and a Born tensor is that of the atom at its site's listed position, with a row for each direction of the field. An element's sites are numbered in the structure's order.", "The structure's stability wasn't tested in HSE06.", "The remaining notes are on the crystal's structure and ground state.", "The gap in r²SCAN+rVV10 is typically 20 to 30% too narrow, by our tests."], "caution": "Some of these results are doubtful; see the notes after them.", "values": {"electronic_permittivity": 4.43, "refractive_index": 2.1, "principal_refractive_indices": [2.0, 2.0, 2.297], "birefringence": 0.296, "reflectance_below_the_gap": 0.126, "electronic_polarisability_Å3_per_formula_unit": 31.8, "electronic_permittivity_tensor": [[4.0, 0, 0], [0, 4.0, 0], [0, 0, 5.27]], "born_charges_e": [{"site": "K1", "mean": 1.04, "tensor": [[0.89, 0, 0], [0, 0.89, 0], [0, 0, 1.32]]}, {"site": "K2", "mean": 0.93, "tensor": [[1.06, 0, 0], [0, 1.06, 0], [0, 0, 0.67]]}, {"site": "Zn", "mean": 0.27, "tensor": [[-0.57, 0, 0], [0, -0.57, 0], [0, 0, 1.95]]}, {"site": "As", "mean": -2.1, "tensor": [[-1.67, 0, 0], [0, -1.67, 0], [0, 0, -2.97]]}]}, "structure": {"cell": {"a": 5.69, "c": 26.706}, "sites": [["K", "6c", 0, 0, 0.2085], ["K", "6c", 0, 0, 0.3829], ["Zn", "3a", 0, 0, 0], ["As", "6c", 0, 0, 0.0854]], "relaxed_in": "r²SCAN+rVV10", "starting_structure": "a measured one from the Crystallography Open Database"}, "ground_state": {"method": "r²SCAN+rVV10", "program": "dft", "energy_above_hull_meV_per_atom": 0, "magnetic_order": "none"}, "notes_on_the_results": {"notes": ["Those differ slightly, which adds to the error of any difference between the runs, and can by itself fail a check.", "The field's k-mesh was a little too coarse. So HSE06's response is corrected by two thirds of the change that r²SCAN shows from that mesh to a converged one, since HSE06's electronic permittivity changed by about that share in our tests. Uncorrected, the mean electronic permittivity is 4.37.", "Where the gap without exact exchange is narrow or closed, as it is here, HSE06's electronic permittivity can be far off."]}, "run_times": {"this_property": ["HSE06 single point (7 atoms, 32 k-points): 9 s on 16 vCPUs (Intel Xeon).", "HSE06 DFPT permittivity and Born charges with their ground state (7 atoms, 32 k-points): 4.0 min on 16 vCPUs (AMD EPYC).", "r²SCAN DFPT permittivity and Born charges with their ground state (7 atoms, 32 k-points): 79 s on 4 vCPUs (AMD EPYC).", "r²SCAN DFPT permittivity and Born charges with their ground state (7 atoms, 108 k-points, further k-points of its own for the field's response): 25 s on 16 vCPUs (AMD EPYC).", "Together these used 78 vCPU-minutes."]}}